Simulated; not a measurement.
{"formula": "Si2(CN2)N2", "space_group": "Aea2", "property": "point defect", "of": {"defect": "interstitial N"}, "method": {"name": "r²SCAN supercell at one k-point, searched from several starting structures in PBEsol, corrected for its size, and set against HSE06's band edges, with the energies of the states that are stable or nearly so from a larger supercell of 168 atoms", "program": "VASP 6.6.1, with our DFT code for the band edges and the permittivity, and pydefect 0.10.1 for the correction", "known_error": "This sort of defect wasn't checked systematically, but donors' levels deeper than 0.1 eV were 0.4 eV from measured ones on average, and anion vacancies' 0.6 eV; formation energies were 0.5 eV off for Schottky and Frenkel pairs, nearly all in halides, and a like calculation of neutral oxygen vacancies was 0.8 eV off; those tests had no larger supercell."}, "notes": ["Charges from +1 to −3 were calculated, in a supercell of 84 atoms whose images lie 10.9 Å apart. There, at one mean-value k-point, away from Γ, VASP relaxed 31 defect structures with PBEsol, and then, with r²SCAN, the best at each charge that the defect held. A relaxation stops, often at its first step in the second functional, once it is predicted to gain under 4 meV more in the first or 8 meV in the second, and that gain is counted. One that runs out of steps may have up to 50 meV left. The size correction (after Kumagai and Oba) uses a static permittivity of 4.9 to 8.8 by axis.", "The remaining notes are on the crystal's structure and ground state.", "The gap in r²SCAN is typically 20 to 30% too narrow, by our tests."], "caution": "Some of these results are doubtful; see the notes after them.", "values": {"host_band_gap_eV": 5.77, "stable_charges": [1, 0, -1, -2, -3], "transition_levels": [{"charges": "+1/0", "above_valence_band_eV": 1.58, "below_conduction_band_eV": 4.2}, {"charges": "0/-1", "above_valence_band_eV": 2.31, "below_conduction_band_eV": 3.46}, {"charges": "-1/-2", "above_valence_band_eV": 3.43, "below_conduction_band_eV": 2.34}, {"charges": "-2/-3", "above_valence_band_eV": 4.7, "below_conduction_band_eV": 1.07}], "formation_energy_with_fermi_level_at_valence_band_top_eV": {"+1": 2.75, "0": 4.33, "-1": 6.64, "-2": 10.07, "-3": 14.77}, "formation_energy_with_fermi_level_in_mid_gap_eV": 3.75, "growth_for_these_energies": {"chemical_potentials_from_elements_at_0_K_eV": {"N": 0.0}, "in_equilibrium_with": ["the phases into which the crystal would decompose, in its place", "elemental C", "solid Si₃N₄ from the Materials Project"]}, "unpaired_electrons": {"+1": 0, "0": 1, "-1": 0, "-2": 1, "-3": 0}, "capture_of_a_carrier": {"charge_before": -2, "captures": "hole", "zero_phonon_line_eV": 3.43, "relaxation_energy_eV": 1.01, "mean_phonon_energy_meV": null, "huang_rhys_factor": null, "classical_barrier_to_nonradiative_capture_eV": null, "emission_peak_if_radiative_eV": 2.42, "emission_width_at_300_K_eV": 0.69}}, "structure": {"cell": {"a": 5.469, "b": 13.925, "c": 4.85}, "sites": [["Si", "8b", 0.0971, 0.2023, 0], ["C", "4a", 0, 0, 0.0489], ["N", "8b", 0.0286, 0.0856, 0.0551], ["N", "8b", 0.1257, 0.2281, 0.6543]], "relaxed_in": "r²SCAN", "starting_structure": "a calculated one from the Materials Project"}, "ground_state": {"method": "r²SCAN", "program": "our DFT code", "energy_above_hull_meV_per_atom": 85, "magnetic_order": "none"}, "notes_on_the_results": {"notes": ["Aligned by the mean electrostatic potential, HSE06's valence-band top lies 0.60 eV below r²SCAN's, and its conduction-band bottom 0.24 eV above r²SCAN's, whose gap is 4.93 eV with the supercell's settings. Unless it is said below, a deep level stays put while those edges move, so its depth changes by that edge's shift.", "With r²SCAN, VASP also relaxed the states that are stable or nearly so in a larger supercell, of 168 atoms whose images lie 13.9 Å apart, and corrected them likewise. That changed their energies by −0.05 eV at +1, −0.02 eV at 0, −0.01 eV at −1, +0.05 eV at −2 and +0.14 eV at −3. The results include those changes, while the structures, the relaxation that follows a capture and any other state's energy are the first cell's. Counting from the valence-band top, the first cell alone gave (+1/0) at 1.55 eV; (0/−1) at 2.30 eV; (−1/−2) at 3.37 eV; (−2/−3) at 4.61 eV.", "At a charge of −3, it has 2 C at 1.38 Å, and one C atom has moved 0.7 Å towards it. At a charge of −2, with one unpaired electron and 61% of the atoms' spin on one N, it has 2 C at 1.40 Å. At a charge of −1, it has 1 N at 1.38 Å, and 2 N atoms have moved 0.9 to 1.1 Å off their sites. At a charge of 0, with one unpaired electron and 53% of the atoms' spin on one N, it has 1 N at 1.30 Å, and one N atom has moved 1.3 Å off its site. At a charge of +1, it has 1 N at 1.28 Å and 1 C at 1.33 Å.", "By these energies the crystal can't form from N₂ at 1000 K and 1 bar (−1.03 eV for N), so, of the growths that its competing phases allow, the one that needs the least of that gas is taken, whether or not it is the best. These energies put the crystal 82 meV per atom above its competing phases of other formulas, so it is taken as level with them, which narrows the chemical potentials' range or fixes them.", "At a charge of −2 the defect can capture a hole from the valence-band top, which frees 3.43 eV. The atoms then rearrange, by 11.0 amu^½ Å in mass-weighted distance, and give 1.01 eV to phonons, so the emission peaks at 2.42 eV. Of that relaxation, 0.28 eV is the correction for the cell's size, mostly for the ions' polarisation beyond it. The motion and its forces are only those within the cell. An atom moves by 1.5 Å or more, so that distance is too long if a like site lies nearer. By the forces that set off that motion, the phonons' mean energy is 77 meV, and so the Huang–Rhys factor is 13. That makes the band 0.66 eV wide at half its height in the cold, and 0.69 eV at 300 K. The two states' parabolas cross 1.5 eV up, which is the classical barrier to capture without light. Any error in HSE06's gap passes into these energies. One pair of parabolas doesn't describe so long a move, so the phonons' energy, the Huang–Rhys factor and the barrier can't be trusted. The hole is taken from its band's edge, though by this method it first traps itself in this crystal, by 0.30 eV, which would lower the zero-phonon line by as much. In our tests in GaN, this method's emission peaks were 0.15 to 0.9 eV too low.", "With the Fermi level less than 0.85 eV below the conduction-band bottom its energy is below zero, so it would form until it had pushed the Fermi level back. No growth is in equilibrium with so unstable a crystal. Its own atoms' chemical potentials are on average 0.08 eV higher than those that are used, and one element's may be several times that, which would shift the formation energies, but not the levels.", "The size correction reaches 2.5 eV in the first supercell, so the energy at a charge of −3 is less sure. By this method, the last electron at a charge of −3 is bound hardly more deeply, if at all, than one that traps itself in the perfect crystal, which gains 1.38 eV with its self-interaction avoided. So it may belong or pass to the host, and that charge may not be stable. Each charge's spin was chosen in PBEsol, at a k-point that splits degenerate levels, so a higher one may be the true one. Only its likeliest places were calculated, so a lower one may have been missed. Only the nearest neighbours are listed, so longer bonds may be left out. HSE06 often makes so wide a gap too narrow, by a few tenths of an eV or, in the widest, by over 2 eV, so levels may lie further from one edge or both than is given, and one just inside the true gap may be missed. The edges' error also passes into the formation energies of charged states, and of those with a shallow or localised carrier."]}, "run_times": {"this_property": ["Our DFT code, r²SCAN single point (14 atoms, 75 k-points): 8 s on 4 vCPUs (AMD EPYC).", "Our DFT code, HSE06 single point with band energies (14 atoms, 36 k-points, bands at 5 k-points): 26 s on 16 vCPUs (AMD EPYC).", "Our DFT code, r²SCAN single point with band energies (14 atoms, 144 k-points, bands at 4 k-points): 12 s on 4 vCPUs (AMD EPYC).", "Our DFT code, r²SCAN DFPT Γ-point phonons, permittivity and Born charges with their ground state (14 atoms, 75 k-points, 75-point k-mesh for the density and further k-points of its own for the field's response): 12 s on 16 vCPUs (AMD EPYC).", "pydefect, finite-size charge corrections, 39 runs: 1 to 3 s each on 4 vCPUs, summing to 77 s.", "Its runs, timed or not, include those on the perfect crystal, and any on an element, but not those behind its hull of competing phases."]}}